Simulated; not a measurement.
{"formula": "Cs3Bi2I6Cl3", "space_group": "P-3m1", "property": "the gap in a hybrid whose exact exchange follows the crystal's screening at every distance", "method": {"name": "a range-separated dielectric-dependent hybrid, starting from the crystal as relaxed in r²SCAN+rVV10", "program": "dft", "run_in": "DD-RSH-CAM with spin–orbit coupling", "in_general": "DD-RSH-CAM (Chen et al., 2018, Phys. Rev. Materials 2, 073803) has full exact exchange at short range, and at long range a share 1/ε∞, by r²SCAN. Elements beyond Ni bring spin–orbit coupling, except beside some lanthanides. Zero-point motion is omitted. On 37 semiconductors without O or Cu, at measured cells, its mean error was 0.16 eV, and plain HSE06's 0.22. Many oxides' gaps are 0.5 to 1 eV too wide. The DFT code gives the permittivity, the screening and the levels. Our own scripts fit the range, and find the band edges, taking levels between the k-mesh's points from a like hybrid of shorter range."}, "values": {"band_gap_by_DD-RSH-CAM_in_eV": 2.68, "excess_of_the_least_direct_gap_over_the_band_gap_by_DD-RSH-CAM_in_eV": 0.1, "electronic_permittivity_by_r²SCAN": 4.31, "inverse_range_of_the_screening_in_Å⁻¹": 1.12}, "structure": {"cell": {"a": 8.231, "c": 9.941}, "sites": [["Cs", "1a", 0, 0, 0], ["Cs", "2d", "1/3", "2/3", 0.3148], ["Bi", "2d", "1/3", "2/3", 0.8353], ["I", "6i", 0.163, 0.837, 0.67], ["Cl", "3e", 0.5, 0, 0]], "relaxed_in": "r²SCAN+rVV10", "starting_structure": "a calculated one, made by putting other elements into a structure from the Materials Project or the Crystallography Open Database and relaxing it with the learned potential PET-OMat"}, "notes_on_the_results": {"notes": ["The DFT code calculated the crystal as relaxed in r²SCAN+rVV10, with no atom moved, and made its orbitals self-consistent in the dielectric-dependent hybrid DD-RSH-CAM. Here its share of exact exchange falls from 100% at short range to 23.2% at long range, and the rest is PBE's. The share is half way down when two electrons are 0.43 Å apart.", "The share at long range is the inverse of the electronic permittivity, which by perturbation theory in r²SCAN is 4.31, the mean of the principal values 4.13, 4.39 and 4.39.", "The inverse range, μ = 1.12 Å⁻¹, is fitted to the screening, as calculated at 1324 wavevectors in the random-phase approximation on r²SCAN's bands.", "Band gap in DD-RSH-CAM, with spin–orbit coupling: 2.68 eV, indirect, from a point near k = (0.08, 0, 0) to A. The least direct gap is 2.78 eV, at Γ. Without the coupling the band gap is 3.40 eV. The change that the coupling makes was found on a coarser k-mesh. Here k is in the reciprocal axes of the conventional cell."]}, "run_times": {"this_calculation": ["r²SCAN DFPT permittivity and Born charges with their ground state (14 atoms, 36 k-points, further k-points of its own for the field's response): 61 s on 16 vCPUs (Intel Xeon).", "RPA@r²SCAN dielectric matrix at one q-point with its ground state (14 atoms, 1 k-point, 2,433 empty bands, 100 eV screening cutoff): 99 s on 16 vCPUs (Intel Xeon).", "DD-RSH-CAM single point, 2 runs (14 atoms): 85 s (9 k-points) and 2.2 min (18 k-points) on 16 vCPUs.", "DD-RSH-CAM's screened stand-in single point with band energies, 2 runs (14 atoms): 99 s (9 k-points, bands at 6 k-points) and 3.1 min (18 k-points, bands at 4 k-points) on 16 vCPUs.", "r²SCAN+SOC single point with band energies (14 atoms, 18 k-points, with a search for the band edges over many further k-points): 19 s on 16 vCPUs (Intel Xeon).", "DD-RSH-CAM+SOC single point (14 atoms, 9 k-points): 7.5 min on 16 vCPUs (Intel Xeon).", "DD-RSH-CAM's screened stand-in+SOC single point with band energies (14 atoms, 9 k-points, bands at 3 k-points): 3.8 min on 32 vCPUs (AMD EPYC).", "Together these used 7.0 vCPU-hours."]}}